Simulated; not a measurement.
{"material": "amorphous HfMgO₃ on monolayer MoTe₂", "family": "amorphous insulators on monolayer channels", "design": {"channel": "MoTe2", "host": "Hf", "guest": "Mg", "share": 0.5, "nitrogen": 0}, "what": "one cell of amorphous HfMgO₃", "formula": "Hf22Mg22O66", "method": "Quenched from the melt with the learned potential PET-MAD, which also gave the vibrations, and relaxed with its cell in r²SCAN (our DFT code). The gap with vibrations is from one snapshot, so its difference from the gap at rest is noisy. A gap is at Γ. It passes over one filled level for every 20 anions, and up to as many empty ones that are spread over fewer than ten atoms. The optical permittivity is from r²SCAN in VASP.", "check_against_measurements": {"summary": "This method failed its check, against 20 barriers for holes by photoemission on MoS₂ and WS₂ of one or more layers. A change of insulator was 1.31 eV off (root mean square), where 0.5 was allowed and predicting no change gives 1.28. The values were 1.0 eV off, and the worst, one each of TiO₂ and ZnO, 2.5 eV. Three changes of channel on silica were 0.95 eV off, against 0.57. Six conduction edges by internal photoemission were from 0.4 eV too low to 1.4 eV too high. These figures are from before hydrogen was tethered to the anions in the melt. The channel's gap, which the barrier for electrons subtracts, is unchecked, as are the density, the permittivity and the bonds.", "properties": {}}, "caveats": ["By our own rule, a cell is partly crystallised if its cations' strongest Bragg peak is over half a perfect crystal's. Glassy ones have 0.15 to 0.4 of it, and some lie between.", "The hybrid's gaps of these glasses can miss those of real films by about 2 eV either way. Silica's is 9.9 eV against a measured 8.9 (Afanas'ev and Stesmans, 2000)."], "quench_ps": 14.7, "partly_crystallised": false, "density_g_cm3": 6.969, "optical_permittivity_zz": 3.647, "gap_ev": {"r2scan": 4.294, "hse06": 5.322, "dielectric_dependent_pbe0": 6.292, "dielectric_dependent_pbe0_with_vibrations": 6.124}, "cations": {"Hf": {"anions_around": 6.682, "median_bond_angstrom": 2.126}, "Mg": {"anions_around": 4.864, "median_bond_angstrom": 2.031}}, "largest_force_left_ev_angstrom": 0.043, "structure_from_learned_potential": {"lattice_angstrom": [[10.957, 0.0, 0.0], [0.0, 10.957, 0.0], [0.0, 0.0, 10.957]], "sites_fractional": [["Hf", 0.5268, 0.8957, 0.5942], ["O", 0.4615, 0.5335, 0.8061], ["O", 0.4036, 0.3799, 0.5923], ["Hf", 0.7973, 0.3453, 0.5959], ["O", 0.8822, 0.3076, 0.9547], ["O", 0.8355, 0.7775, 0.4771], ["O", 0.4854, 0.7328, 0.0119], ["Mg", 0.0955, 0.3183, 0.5948], ["O", 0.7539, 0.6985, 0.2636], ["O", 0.2519, 0.5246, 0.2906], ["O", 0.8441, 0.218, 0.172], ["O", 0.8388, 0.5067, 0.0917], ["O", 0.2882, 0.2739, 0.2244], ["O", 0.6115, 0.3941, 0.9538], ["Mg", 0.5732, 0.7776, 0.8489], ["Hf", 0.6674, 0.039, 0.0803], ["Mg", 0.8775, 0.6031, 0.5099], ["O", 0.6945, 0.1357, 0.9296], ["Hf", 0.3818, 0.7025, 0.4218], ["Mg", 0.261, 0.0182, 0.5512], ["O", 0.6626, 0.0507, 0.2917], ["Hf", 0.5119, 0.2381, 0.5967], ["Hf", 0.7289, 0.3582, 0.0972], ["O", 0.1776, 0.3762, 0.7511], ["Mg", 0.1541, 0.9935, 0.9925], ["O", 0.0551, 0.848, 0.9324], ["O", 0.6625, 0.6264, 0.9117], ["O", 0.1816, 0.3761, 0.4553], ["O", 0.7441, 0.4925, 0.5079], ["Mg", 0.841, 0.6021, 0.8964], ["Mg", 0.6435, 0.4854, 0.7914], ["O", 0.0557, 0.3479, 0.2008], ["O", 0.5809, 0.2143, 0.1281], ["O", 0.8613, 0.9963, 0.7751], ["Hf", 0.0504, 0.0583, 0.7272], ["Hf", 0.8726, 0.8793, 0.9263], ["O", 0.0068, 0.4827, 0.6019], ["Mg", 0.0345, 0.6471, 0.716], ["O", 0.1296, 0.1459, 0.5886], ["O", 0.9837, 0.9508, 0.5856], ["O", 0.3717, 0.7628, 0.2531], ["Mg", 0.9907, 0.0991, 0.4626], ["Hf", 0.4743, 0.5283, 0.9877], ["O", 0.2924, 0.572, 0.0204], ["O", 0.8815, 0.7483, 0.7719], ["Hf", 0.4024, 0.1862, 0.1026], ["Hf", 0.7138, 0.8777, 0.3578], ["Mg", 0.6504, 0.5288, 0.3378], ["Mg", 0.1978, 0.7265, 0.2146], ["O", 0.12, 0.3452, 0.9793], ["Hf", 0.1584, 0.6875, 0.9545], ["O", 0.2475, 0.8361, 0.0559], ["O", 0.0359, 0.7011, 0.5512], ["Mg", 0.5802, 0.2476, 0.8638], ["Hf", 0.1287, 0.5557, 0.4553], ["Hf", 0.0324, 0.8422, 0.4291], ["O", 0.2106, 0.6753, 0.7786], ["Hf", 0.3609, 0.4037, 0.412], ["O", 0.6854, 0.8734, 0.9566], ["O", 0.7323, 0.3812, 0.2811], ["O", 0.2146, 0.9784, 0.7434], ["O", 0.0137, 0.7995, 0.2437], ["O", 0.094, 0.6072, 0.1177], ["O", 0.2839, 0.1243, 0.9684], ["O", 0.4459, 0.0619, 0.5419], ["O", 0.9406, 0.2449, 0.7122], ["O", 0.4373, 0.193, 0.7739], ["O", 0.0301, 0.1106, 0.9063], ["O", 0.6919, 0.9644, 0.5315], ["O", 0.8294, 0.4668, 0.7688], ["O", 0.3717, 0.3577, 0.0189], ["O", 0.5882, 0.547, 0.1424], ["Mg", 0.2907, 0.8168, 0.7187], ["O", 0.6499, 0.7915, 0.6866], ["Mg", 0.3901, 0.037, 0.8467], ["Mg", 0.8443, 0.1639, 0.8504], ["Mg", 0.4993, 0.0894, 0.3598], ["O", 0.2911, 0.5815, 0.5401], ["O", 0.1853, 0.732, 0.3902], ["Mg", 0.9196, 0.3735, 0.3123], ["Mg", 0.2708, 0.2829, 0.8752], ["O", 0.6074, 0.8648, 0.1815], ["O", 0.4816, 0.5465, 0.3939], ["O", 0.8552, 0.7285, 0.0366], ["O", 0.4856, 0.0193, 0.0172], ["O", 0.9639, 0.549, 0.3514], ["O", 0.3772, 0.0408, 0.2317], ["O", 0.4487, 0.8858, 0.7704], ["Hf", 0.0005, 0.3945, 0.8299], ["Hf", 0.2115, 0.4302, 0.1326], ["O", 0.1444, 0.9973, 0.403], ["O", 0.0926, 0.0747, 0.1483], ["Mg", 0.7469, 0.2045, 0.345], ["O", 0.892, 0.9749, 0.3591], ["Hf", 0.003, 0.224, 0.0747], ["O", 0.9089, 0.26, 0.4515], ["Hf", 0.6672, 0.7091, 0.0868], ["Hf", 0.9242, 0.6365, 0.1896], ["Mg", 0.3181, 0.5023, 0.702], ["Hf", 0.8129, 0.8646, 0.6411], ["O", 0.5508, 0.802, 0.4328], ["O", 0.4622, 0.2551, 0.4047], ["O", 0.0223, 0.572, 0.8811], ["O", 0.6452, 0.3194, 0.7118], ["Hf", 0.4203, 0.8709, 0.1191], ["O", 0.6787, 0.2282, 0.5115], ["O", 0.3476, 0.8388, 0.5517], ["Mg", 0.213, 0.1059, 0.2764], ["Mg", 0.9642, 0.9659, 0.2002], ["O", 0.8524, 0.992, 0.0709]]}, "structure_after_r2scan": {"lattice_angstrom": [[10.949, -0.015, -0.046], [-0.015, 10.811, -0.153], [-0.046, -0.153, 11.11]], "sites_fractional": [["Hf", 0.5275, 0.8915, 0.594], ["O", 0.4617, 0.5307, 0.8071], ["O", 0.4007, 0.3784, 0.5919], ["Hf", 0.7991, 0.3462, 0.5968], ["O", 0.8799, 0.307, 0.955], ["O", 0.8369, 0.7768, 0.4761], ["O", 0.4875, 0.7292, 0.0111], ["Mg", 0.1003, 0.3221, 0.596], ["O", 0.757, 0.7017, 0.2617], ["O", 0.2547, 0.526, 0.2941], ["O", 0.8405, 0.2245, 0.1733], ["O", 0.8361, 0.5121, 0.0856], ["O", 0.2894, 0.2771, 0.225], ["O", 0.61, 0.3905, 0.9514], ["Mg", 0.5745, 0.7758, 0.8478], ["Hf", 0.6694, 0.0399, 0.0799], ["Mg", 0.8812, 0.6033, 0.5102], ["O", 0.6924, 0.1317, 0.9299], ["Hf", 0.3799, 0.6994, 0.4157], ["Mg", 0.2615, 0.018, 0.5531], ["O", 0.661, 0.0518, 0.295], ["Hf", 0.511, 0.2373, 0.5964], ["Hf", 0.722, 0.3664, 0.0998], ["O", 0.1768, 0.3757, 0.7551], ["Mg", 0.1533, 0.9948, 0.9945], ["O", 0.0561, 0.8471, 0.9316], ["O", 0.6666, 0.6253, 0.9097], ["O", 0.1793, 0.3727, 0.452], ["O", 0.7445, 0.4956, 0.5148], ["Mg", 0.8439, 0.6037, 0.8942], ["Mg", 0.6451, 0.4807, 0.7942], ["O", 0.0538, 0.3527, 0.1986], ["O", 0.5817, 0.2165, 0.131], ["O", 0.8603, 0.9956, 0.7752], ["Hf", 0.0505, 0.0599, 0.7266], ["Hf", 0.8742, 0.8813, 0.9257], ["O", 0.0081, 0.4847, 0.5962], ["Mg", 0.0347, 0.6437, 0.7156], ["O", 0.1312, 0.1473, 0.5928], ["O", 0.9807, 0.9545, 0.5842], ["O", 0.3702, 0.7667, 0.2526], ["Mg", 0.989, 0.1019, 0.4661], ["Hf", 0.4729, 0.5262, 0.9854], ["O", 0.2923, 0.5703, 0.0201], ["O", 0.8816, 0.7463, 0.771], ["Hf", 0.403, 0.1855, 0.1035], ["Hf", 0.7144, 0.8789, 0.3591], ["Mg", 0.6533, 0.5351, 0.3503], ["Mg", 0.1945, 0.7368, 0.2142], ["O", 0.1205, 0.3425, 0.982], ["Hf", 0.1607, 0.6857, 0.9541], ["O", 0.2484, 0.8372, 0.0557], ["O", 0.0403, 0.7064, 0.5547], ["Mg", 0.5787, 0.2417, 0.8612], ["Hf", 0.129, 0.5565, 0.4545], ["Hf", 0.0309, 0.843, 0.4295], ["O", 0.2132, 0.6704, 0.7803], ["Hf", 0.3592, 0.4005, 0.4126], ["O", 0.6874, 0.873, 0.9579], ["O", 0.7337, 0.3912, 0.2827], ["O", 0.2142, 0.976, 0.7391], ["O", 0.0149, 0.8024, 0.243], ["O", 0.0961, 0.6081, 0.1171], ["O", 0.2844, 0.1221, 0.9683], ["O", 0.4469, 0.0589, 0.542], ["O", 0.9409, 0.2426, 0.7117], ["O", 0.4342, 0.1901, 0.7719], ["O", 0.0302, 0.111, 0.9056], ["O", 0.6916, 0.9643, 0.5361], ["O", 0.8324, 0.4632, 0.7684], ["O", 0.3726, 0.3557, 0.0215], ["O", 0.5921, 0.542, 0.136], ["Mg", 0.2891, 0.8115, 0.713], ["O", 0.6504, 0.7889, 0.6861], ["Mg", 0.3858, 0.0334, 0.8444], ["Mg", 0.8372, 0.1657, 0.8453], ["Mg", 0.4961, 0.0829, 0.3606], ["O", 0.292, 0.5812, 0.5388], ["O", 0.1827, 0.7325, 0.3884], ["Mg", 0.9202, 0.3725, 0.3128], ["Mg", 0.2716, 0.2815, 0.8773], ["O", 0.6095, 0.8645, 0.1799], ["O", 0.4821, 0.5431, 0.3929], ["O", 0.8596, 0.7329, 0.0377], ["O", 0.4856, 0.0172, 0.0188], ["O", 0.9638, 0.5528, 0.35], ["O", 0.3756, 0.0407, 0.2297], ["O", 0.4483, 0.8814, 0.7681], ["Hf", 0.0016, 0.3893, 0.8359], ["Hf", 0.2117, 0.432, 0.1341], ["O", 0.143, 0.0001, 0.403], ["O", 0.092, 0.0775, 0.1497], ["Mg", 0.7384, 0.2127, 0.343], ["O", 0.8899, 0.975, 0.3594], ["Hf", 0.9974, 0.2237, 0.0745], ["O", 0.907, 0.2628, 0.4516], ["Hf", 0.672, 0.7068, 0.0845], ["Hf", 0.9265, 0.6368, 0.189], ["Mg", 0.3169, 0.5041, 0.7023], ["Hf", 0.8126, 0.8627, 0.6416], ["O", 0.5511, 0.7993, 0.4306], ["O", 0.4593, 0.2499, 0.4059], ["O", 0.0234, 0.5707, 0.8807], ["O", 0.6485, 0.311, 0.7144], ["Hf", 0.4223, 0.8691, 0.119], ["O", 0.6759, 0.2342, 0.5086], ["O", 0.3482, 0.8351, 0.5498], ["Mg", 0.213, 0.1097, 0.278], ["Mg", 0.9631, 0.9683, 0.2023], ["O", 0.8563, 0.9984, 0.0703]]}, "run_times": ["r²SCAN and HSE06 on the channel in our DFT code, 2 runs (3 to 12 atoms): 17 to 235 s each on 16 vCPUs (AMD EPYC, Intel Xeon).", "melt, quench and vibrations of the glass with PET-MAD, 6 runs (110 atoms): 1,648 to 2,528 s each on 4 vCPUs (AMD EPYC).", "r²SCAN relaxation of the glass in our DFT code, 6 runs (110 atoms): 123 to 495 s each on 16 vCPUs (AMD EPYC, Intel Xeon).", "levels of the glass in our DFT code, once with HSE06 and twice with dielectric-dependent PBE0, 6 runs (110 atoms): 381 to 506 s each on 16 vCPUs (AMD EPYC).", "melt and quench of the film with PET-MAD, 16 runs (162 atoms): 2,779 to 4,248 s each on 4 vCPUs (AMD EPYC).", "relaxation of the sheet on the film with PET-MAD and D3, 16 runs (198 atoms): 366 to 785 s each on 4 vCPUs (AMD EPYC, Intel Xeon).", "r²SCAN+rVV10 relaxation of the stack in our DFT code, 15 runs (198 atoms): 132 to 308 s each on 16 vCPUs (AMD EPYC, Intel Xeon).", "r²SCAN+rVV10 relaxation of the stack in our DFT code, with no result as it stopped with an error, 2 runs: 454 to 759 s each on 16 vCPUs (AMD EPYC, Intel Xeon)."]}